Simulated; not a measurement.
{"material": "amorphous SiO₂/largely crystalline HfO₂ with an oxide layer of 75% Gd and 25% Th", "family": "dipole layers between amorphous silica and largely crystalline hafnia", "design": {"dopant": "Gd", "codopant": "Th", "share": 25}, "added_cations_1e14_per_cm2": {"Gd": 5.44, "Th": 1.81}, "method": "Learned potentials made this structure. NEP89 quenched the two films, and PET-MAD relaxed them, and then, with every mass set to 25 u, melted the middle of the stack at 5000 K, held it at 3200 K for 4.5 ps, cooled it to 1400 K in 9 ps and then to 100 K, and relaxed it. r²SCAN in VASP at 420 eV (PAW, Γ point, dipole correction) then relaxed it for up to 12 steps, towards 0.12 eV/Å. Atoms tagged 0 stayed where the potentials put them, and those tagged 2 moved as one body. A threshold shift is the vacuum step of a blank, which is the same stack with a layer of HfO₂, less this stack's. The learned potential is poor for open 4f shells, so it melted Y in place of Gd, and only the DFT relaxation tells the two apart. There Gd is trivalent, with its 4f electrons held in the core, so their levels are left out of the gap. Our DFT code has no PAW file of Eu, Gd or Yb with 4f in the core, so VASP calculated these cells. The undoped ones are our DFT code's.", "check_against_measurements": "This method missed its check: for six elements, differences between mean shifts were 0.32 V off, where 0.25 was allowed and predicting no change gives 0.44. That supports a large change's direction, and not its size. The other quantities are unchecked. Measured with Gd alone, in other stacks: about −0.35 V from a cap of unknown dose, though +0.11 V without the gate's silicon overlayer (Caraveo-Frescas et al., Applied Physics Letters, 2012). No measured shift was compared for Th.", "limits": "There is no silicon channel, gate metal or fixed charge, and the layer was put at the interface by hand. The potentials have no explicit long-range electrostatics. PET-MAD's energies favour large dipoles more than r²SCAN's do, so it probably exaggerates differences between layers. The slab's free faces can set its gap. The melt's height is fixed by an assumed volume for each oxide, which the added thickness mostly repeats.", "note": "This is one small glass. Its step scatters from glass to glass by 0.6 to 1.2 V, depending on the layer, so only the mean of many is a prediction. A state's shares are of its weight inside VASP's PAW spheres, and another division would give other shares.", "zero_of_the_shifts": "The blank only adds HfO₂ to HfO₂, which should shift nothing, yet its vacuum step lies 0.26 ± 0.05 V from that of the stack with no layer, for an unknown cause. So the zero of these shifts is unsure by about that much, and those from the blank were mostly more negative than the measured ones.", "threshold_shift_of_all_cells_V": {"mean": -0.355, "standard_error": 0.073, "cells": 128, "mean_from_the_stack_with_no_layer": -0.09}, "r2SCAN": {"vacuum_step_hafnia_less_silica_eV": -1.377, "slab_gap_eV": 4.397, "highest_filled_state_shares": {"O": 0.98, "Si": 0.01, "Hf": 0.0, "Gd": 0.0, "Th": 0.0}, "lowest_empty_state_shares": {"O": 0.14, "Si": 0.0, "Hf": 0.85, "Gd": 0.0, "Th": 0.0}, "threshold_shift_V": 0.379, "largest_force_left_eV_per_angstrom": 0.066, "dopants": {"Gd": {"effective_coordination_number": 5.22, "oxygen_bond_angstrom": 2.272, "share_of_its_oxygens_on_Si": 0.57, "share_of_its_oxygens_on_Hf": 0.53}, "Th": {"effective_coordination_number": 5.66, "oxygen_bond_angstrom": 2.381, "share_of_its_oxygens_on_Si": 0.55, "share_of_its_oxygens_on_Hf": 0.45}}, "Si_O_Si_bridges": 38, "oxygens_on_one_Si": 20, "O_O_bonds": 0}, "structure_from_the_learned_potentials": {"cell_angstrom": [10.5, 10.5, 30.0], "elements": "O O Si Si Si Si O Si O O O Si O O O O O O O O Si Si Si Si O O O O O O O Si O O O O O O Si O Si O O O Si Si Si Si O O Si Si Si O O O Si O O O O O O Si Si Si O O O O O O Hf O O O Hf O Hf O O Hf Hf O Hf O O O O Hf O Hf Hf O O O O O O O O O O O O O O O O Hf O O Hf Hf O Hf O O O O Hf Hf Hf O Hf Hf Hf Hf O O O O O O Hf O O O O Hf Hf O O Hf O Gd O O O O O O O Gd Gd O O Gd Gd Th Gd Th O O O", "tags": "010000111110011101010010010000100010011011011011111011111011000100110000112111222221222122211122112221212111111212222112121212211211222112112121111111111111111111111", "positions_angstrom": [[1.488, 1.186, 7.192], [3.869, 1.55, 10.163], [5.208, 3.607, 6.536], [2.001, 6.512, 8.757], [0.108, 1.765, 7.887], [2.524, 10.424, 6.966], [6.737, 3.795, 10.039], [9.979, 1.271, 10.831], [5.967, 0.24, 16.086], [4.09, 5.276, 15.66], [8.622, 2.266, 10.938], [10.142, 4.735, 8.187], [2.964, 9.984, 8.485], [8.161, 7.888, 10.744], [4.716, 9.664, 10.583], [7.224, 10.36, 10.878], [0.076, 7.246, 5.393], [0.1, 9.28, 13.875], [6.92, 10.474, 6.405], [5.561, 1.072, 12.274], [5.449, 0.636, 6.739], [6.545, 5.991, 6.678], [4.314, 4.98, 11.869], [3.738, 6.014, 6.401], [5.057, 3.62, 8.153], [8.073, 4.543, 12.05], [7.717, 6.801, 5.922], [5.443, 2.107, 6.06], [2.614, 6.814, 5.569], [1.752, 9.341, 6.035], [2.182, 7.108, 10.256], [5.653, 4.68, 9.216], [9.348, 0.839, 7.378], [1.266, 7.563, 7.761], [8.79, 7.45, 13.826], [9.539, 5.99, 7.366], [3.376, 6.123, 7.986], [2.914, 7.763, 12.898], [1.58, 2.08, 16.397], [9.103, 8.836, 6.508], [4.108, 1.8, 11.757], [0.263, 1.79, 9.49], [10.342, 3.314, 7.406], [0.221, 1.443, 12.203], [8.259, 3.823, 10.59], [9.23, 7.217, 6.322], [5.084, 4.043, 15.982], [5.89, 10.029, 11.68], [4.614, 5.26, 10.279], [9.208, 4.494, 9.5], [9.131, 1.661, 15.834], [4.172, 0.146, 9.364], [2.072, 6.829, 11.874], [8.232, 1.521, 14.472], [8.854, 0.205, 16.544], [0.507, 6.984, 12.337], [10.436, 7.689, 13.72], [7.96, 9.428, 8.602], [0.205, 1.885, 15.478], [9.67, 10.199, 10.494], [6.523, 4.466, 6.11], [3.907, 4.44, 5.973], [3.986, 0.092, 6.219], [8.303, 9.371, 10.176], [1.427, 7.761, 6.144], [8.323, 10.082, 7.176], [4.554, 3.349, 12.112], [2.741, 5.332, 12.1], [5.176, 6.732, 6.211], [1.083, 5.178, 8.797], [6.45, 5.825, 8.329], [5.37, 0.556, 8.358], [5.815, 4.336, 19.313], [6.094, 3.635, 14.783], [7.468, 4.233, 22.785], [2.38, 8.01, 19.968], [7.387, 1.413, 20.511], [9.32, 5.694, 20.814], [7.469, 8.014, 24.164], [0.473, 6.767, 22.582], [3.968, 4.238, 22.794], [5.719, 5.349, 23.068], [3.966, 8.017, 24.17], [6.1, 4.523, 17.232], [5.719, 0.105, 23.076], [0.468, 4.238, 22.794], [9.218, 1.468, 24.557], [3.913, 5.201, 19.052], [2.217, 1.473, 24.564], [3.968, 2.769, 24.188], [5.718, 1.47, 24.554], [0.33, 6.982, 20.391], [7.435, 7.201, 20.408], [0.236, 3.201, 19.747], [2.218, 9.165, 24.601], [2.218, 3.917, 24.607], [9.05, 8.218, 16.545], [7.616, 3.175, 19.606], [9.215, 3.913, 24.606], [0.471, 9.492, 22.784], [3.961, 1.52, 22.601], [9.167, 8.305, 20.445], [2.217, 6.722, 24.548], [1.913, 0.633, 17.113], [7.467, 1.515, 22.599], [7.452, 8.169, 18.544], [7.36, 5.695, 19.037], [0.194, 8.172, 18.519], [5.65, 5.377, 20.996], [2.046, 4.212, 19.203], [2.076, 5.529, 20.921], [3.956, 6.768, 22.584], [8.994, 9.427, 18.392], [0.47, 8.015, 24.169], [5.72, 9.161, 24.596], [2.218, 0.111, 23.082], [7.468, 9.488, 22.778], [2.647, 2.518, 20.066], [2.245, 8.03, 16.991], [3.966, 9.492, 22.784], [0.206, 6.955, 16.868], [0.468, 2.768, 24.189], [4.001, 1.013, 20.234], [9.219, 6.718, 24.536], [1.967, 9.392, 18.482], [9.218, 5.349, 23.068], [2.218, 5.355, 23.073], [3.926, 6.783, 20.493], [5.742, 0.312, 21.008], [5.721, 3.915, 24.607], [2.228, 0.144, 20.892], [5.527, 7.878, 20.394], [5.716, 6.721, 24.535], [0.47, 1.52, 22.602], [7.468, 2.766, 24.185], [4.645, 2.581, 16.656], [7.618, 0.415, 18.833], [9.217, 9.158, 24.594], [8.648, 2.771, 16.901], [3.936, 0.607, 16.316], [9.22, 0.105, 23.077], [0.669, 5.732, 18.671], [7.466, 6.761, 22.58], [0.608, 1.395, 20.464], [2.998, 1.095, 12.572], [1.375, 0.551, 13.721], [6.266, 8.994, 12.871], [0.816, 6.952, 14.931], [2.667, 1.894, 15.198], [5.36, 2.329, 19.372], [5.361, 5.833, 12.726], [0.284, 0.078, 18.98], [3.858, 10.45, 18.471], [7.347, 6.76, 12.322], [6.977, 2.796, 13.122], [9.225, 0.739, 20.998], [9.248, 5.608, 16.862], [6.712, 1.841, 17.408], [7.323, 6.61, 16.994], [7.549, 9.401, 14.942], [9.239, 4.339, 18.673], [3.583, 7.456, 15.003], [3.498, 9.665, 15.063], [6.147, 7.794, 15.518], [1.623, 3.366, 17.339]]}, "structure_after_r2SCAN": {"cell_angstrom": [10.5, 10.5, 30.0], "elements": "O O Si Si Si Si O Si O O O Si O O O O O O O O Si Si Si Si O O O O O O O Si O O O O O O Si O Si O O O Si Si Si Si O O Si Si Si O O O Si O O O O O O Si Si Si O O O O O O Hf O O O Hf O Hf O O Hf Hf O Hf O O O O Hf O Hf Hf O O O O O O O O O O O O O O O O Hf O O Hf Hf O Hf O O O O Hf Hf Hf O Hf Hf Hf Hf O O O O O O Hf O O O O Hf Hf O O Hf O Gd O O O O O O O Gd Gd O O Gd Gd Th Gd Th O O O", "tags": "010000111110011101010010010000100010011011011011111011111011000100110000112111222221222122211122112221212111111212222112121212211211222112112121111111111111111111111", "positions_angstrom": [[1.488, 1.186, 7.192], [3.826, 1.551, 10.122], [5.208, 3.607, 6.536], [2.001, 6.512, 8.757], [0.108, 1.765, 7.887], [2.524, 10.424, 6.966], [6.727, 3.766, 10.022], [9.978, 1.256, 10.832], [5.774, 0.08, 15.958], [3.887, 5.107, 15.592], [8.632, 2.265, 10.926], [10.142, 4.735, 8.187], [2.964, 9.984, 8.485], [8.099, 7.902, 10.746], [4.697, 9.637, 10.55], [7.2, 10.381, 10.888], [0.076, 7.246, 5.393], [-0.254, 9.159, 13.783], [6.92, 10.474, 6.405], [5.476, 1.071, 12.212], [5.449, 0.636, 6.739], [6.545, 5.991, 6.678], [4.171, 4.962, 11.856], [3.738, 6.014, 6.401], [5.057, 3.62, 8.153], [8.014, 4.54, 12.017], [7.717, 6.801, 5.922], [5.443, 2.107, 6.06], [2.614, 6.814, 5.569], [1.752, 9.341, 6.035], [2.127, 7.138, 10.24], [5.653, 4.68, 9.216], [9.348, 0.839, 7.378], [1.266, 7.563, 7.761], [8.575, 7.232, 13.788], [9.539, 5.99, 7.366], [3.376, 6.123, 7.986], [2.695, 7.776, 12.863], [1.411, 1.915, 16.293], [9.103, 8.836, 6.508], [4.005, 1.778, 11.722], [0.259, 1.782, 9.492], [10.342, 3.314, 7.406], [0.204, 1.38, 12.217], [8.254, 3.812, 10.57], [9.23, 7.217, 6.322], [4.873, 3.867, 15.888], [5.843, 10.035, 11.647], [4.646, 5.284, 10.308], [9.193, 4.498, 9.488], [8.985, 1.531, 15.689], [4.172, 0.146, 9.364], [1.911, 6.813, 11.831], [8.081, 1.359, 14.336], [8.614, 0.139, 16.474], [0.328, 6.904, 12.248], [10.203, 7.554, 13.641], [7.96, 9.428, 8.602], [0.062, 1.669, 15.358], [9.647, 10.192, 10.486], [6.523, 4.466, 6.11], [3.907, 4.44, 5.973], [3.986, 0.092, 6.219], [8.275, 9.381, 10.178], [1.427, 7.761, 6.144], [8.323, 10.082, 7.176], [4.399, 3.335, 12.071], [2.591, 5.312, 12.016], [5.176, 6.732, 6.211], [1.083, 5.178, 8.797], [6.45, 5.825, 8.329], [5.37, 0.556, 8.358], [5.592, 4.153, 19.168], [5.894, 3.465, 14.694], [7.227, 4.04, 22.61], [2.156, 7.816, 19.874], [7.129, 1.239, 20.356], [9.091, 5.532, 20.659], [7.228, 7.82, 23.989], [0.233, 6.574, 22.407], [3.728, 4.045, 22.619], [5.478, 5.156, 22.893], [3.726, 7.823, 23.994], [5.916, 4.335, 17.114], [5.478, -0.088, 22.901], [0.228, 4.044, 22.619], [8.977, 1.275, 24.382], [3.693, 5.017, 18.893], [1.977, 1.279, 24.389], [3.727, 2.575, 24.013], [5.478, 1.277, 24.379], [0.119, 6.813, 20.247], [7.226, 7.013, 20.254], [0.03, 3.047, 19.628], [1.978, 8.972, 24.426], [1.978, 3.724, 24.432], [8.891, 8.145, 16.457], [7.394, 2.961, 19.383], [8.974, 3.72, 24.431], [0.23, 9.298, 22.609], [3.72, 1.326, 22.426], [8.948, 8.13, 20.32], [1.976, 6.529, 24.372], [1.737, 0.494, 17.055], [7.226, 1.322, 22.424], [7.257, 7.981, 18.417], [7.12, 5.51, 18.91], [-0.002, 8.03, 18.441], [5.397, 5.15, 20.853], [1.83, 4.036, 19.074], [1.862, 5.325, 20.777], [3.716, 6.574, 22.408], [8.781, 9.267, 18.309], [0.23, 7.822, 23.994], [5.48, 8.968, 24.421], [1.978, -0.082, 22.907], [7.228, 9.294, 22.603], [2.416, 2.333, 19.905], [2.06, 7.898, 16.92], [3.726, 9.299, 22.609], [0.028, 6.86, 16.769], [0.228, 2.575, 24.014], [3.775, 0.844, 20.105], [8.979, 6.525, 24.361], [1.753, 9.245, 18.408], [8.978, 5.155, 22.893], [1.977, 5.162, 22.898], [3.697, 6.579, 20.331], [5.505, 0.122, 20.863], [5.481, 3.721, 24.432], [1.981, -0.038, 20.713], [5.306, 7.642, 20.226], [5.476, 6.528, 24.36], [0.229, 1.327, 22.426], [7.228, 2.573, 24.01], [4.446, 2.417, 16.587], [7.374, 0.207, 18.723], [8.976, 8.965, 24.419], [8.503, 2.702, 16.686], [3.766, 0.435, 16.258], [8.979, -0.088, 22.902], [0.487, 5.591, 18.539], [7.226, 6.568, 22.405], [0.368, 1.234, 20.309], [2.937, 0.981, 12.501], [1.338, 0.267, 13.662], [6.16, 8.976, 12.822], [0.606, 6.859, 14.841], [2.526, 1.719, 15.126], [5.146, 2.157, 19.318], [5.126, 5.829, 12.81], [0.039, -0.065, 18.828], [3.662, 10.263, 18.368], [7.158, 6.692, 12.229], [6.906, 2.732, 13.027], [8.984, 0.567, 20.837], [9.076, 5.525, 16.711], [6.578, 1.704, 17.254], [7.101, 6.44, 16.83], [7.408, 9.299, 14.857], [9.038, 4.182, 18.5], [3.5, 7.328, 14.921], [3.271, 9.543, 14.989], [5.887, 7.678, 15.384], [1.397, 3.221, 17.214]]}, "run_times": ["melt and quench of 2 cells with the learned potential PET-MAD, 64 runs (165 atoms): 2,091 to 6,829 s each on 4 vCPUs (AMD EPYC, Intel Xeon).", "r²SCAN relaxation in VASP, 128 runs (165 atoms): 1,042 to 4,880 s each on 16 vCPUs (AMD EPYC, Intel Xeon).", "HSE06 single point in VASP, 4 runs (165 atoms): 1,781 to 2,546 s each on 16 vCPUs (AMD EPYC)."]}